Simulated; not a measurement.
{"conductor": "Rh (fcc)", "boundary": "Σ5 (310)[001] symmetric tilt boundary", "disorientation_deg": 36.9, "guest": "C", "series": ["The resistance that guests add to the Σ5 (310)[001] symmetric tilt boundary of Rh (fcc)", "The resistance that C adds to conductors' grain boundaries"], "method": "Landauer transmission at zero bias between two semi-infinite perfect crystals, from plane-wave PAW DFT in our DFT code, in r²SCAN, PBEsol and LAK (the meta-GGA of Lebeda, Aschebrock and Kümmel), all on one structure. The junction's potential comes from a slab of 81 atoms, with about 15 Å or more of each crystal, k-points that span 38 Å or more, a Gaussian smearing of 0.1 eV and no search for lower electronic states. Each crystal's potential comes from a bulk run of its own. The plane waves fade out smoothly around 450 eV in r²SCAN, 390 eV in PBEsol and 570 eV in LAK. The conductance per area, G, is averaged over the electrons' energies at 300 K, with the atoms at rest, and is summed over 564 inequivalent k-points in r²SCAN, which the program refined. With G₁ and G₂ the perfect crystals' ballistic conductances, the specific resistance is 1/G − (1/G₁ + 1/G₂)/2, a formula that takes the arriving electrons' directions to be randomised. 1 fΩ m² is 10⁻¹⁵ Ω m². Those sizes and methods are of the cell with 4.38 guests per nm². The clean boundary has the same cutoffs, in its own repeat.", "structure_found_by": "The clean boundary is flat, ordered and at 0 K. 3,467 trials on interatomic potentials, ranked by the learned potential PET-MAD, proposed its forms. r²SCAN relaxed the best in a periodic bicrystal, whose boundaries are about 12 Å apart, and this is the lowest that ended soundly, or the simplest that ties with it. It was then set between two perfect crystals at r²SCAN's lattice, which were held at the offset of that bicrystal's grains, and r²SCAN relaxed the 18 Å between them again, in a slab with about 7 Å or more of each. At 1.09 guests per nm², a learned potential proposed the guest's sites, r²SCAN relaxed 7 of them, and the lowest sound one was taken. Each denser cell starts from that site in a smaller repeat, with no new search, so it needn't be the lowest form at its coverage, and whether it would form wasn't calculated. Every cell was relaxed as a bicrystal with guests at one of its two boundaries, whose grains could part and slide, and then between perfect crystals as the clean one was. The guests are an ordered array, and not a random one. The dilute guest had no moment over 0.1 μB, so no cell has spin.", "tests": "On 15 ordered grain boundaries in 11 conductors, 25 Å of each crystal in the slab changed the resistance by at most 0.5%. Relaxing a region about 10 Å thicker around each of those boundaries changed its resistance by at most 2%. As a second code, SIESTA with TBtrans repeated 200 of our smaller ordered boundaries in PBEsol, on the same structures and by the same formula. Of those, 95 had a guest, and 183 were drawn at random. It gave no result on 2 more. Our DFT code's whole resistance differed from SIESTA's by a median 1.3%, and by at most 20%. In seven null tests, in which the guest was the host's own atom in a shaken supercell, the resistance came within 1.5% of the clean boundary's, and our margin for a real change is twice that. Without the refined run, what the guests add in the main method moved by a median 0.2% of the clean boundary's resistance, and by at most 3%, in 51 cells of 19 cases. A null test at copper's coherent twin was then 3.6% off, so without that run the margin is 7% at a boundary that reflects under a tenth.", "lab_check": "We found no usable measurement of what a known amount of an impurity adds to a boundary's resistance. On elemental metals' clean boundaries this method missed its lab check, as in earlier studies, since real polycrystals resisted up to several times as much.", "the_dilute_site": {"about": "In r²SCAN, PBEsol and RPBE, on r²SCAN's structures, scaled to each method's lattice, at a fixed length and at 0 K. A negative energy favours the boundary over the guest's lowest site in the bulk. In 20 tests, twice the area moved such an energy by about 0.04 eV on average (3 to 6% of the mean size), and by 0.2 eV at most. The lab check above isn't of these energies.", "sort": "an added atom", "distance_from_the_boundary's_plane_A": 0.51, "segregation_energy_eV": {"r²SCAN": -0.87, "PBEsol": -0.82, "RPBE": -0.71}}, "by_coverage": [{"guests_per_nm2": 1.09, "guests'_spacing_along_their_rows_and_between_those_A": [9.7, 9.5], "doubts": ["Some of these results are doubtful; see the notes after them."], "results": {"r²SCAN": {"specific_resistance_fOhm_m2": 0.526, "conductance_per_fOhm_m2": 1.054, "perfect_crystal's_ballistic_conductance_per_fOhm_m2": 2.36, "percent_of_channels_reflected": 55.4, "program's_estimate_of_the_k_sum's_error_in_the_conductance_percent": 0.8}, "PBEsol": {"specific_resistance_fOhm_m2": 0.542, "conductance_per_fOhm_m2": 1.034, "perfect_crystal's_ballistic_conductance_per_fOhm_m2": 2.35, "percent_of_channels_reflected": 56.0, "program's_estimate_of_the_k_sum's_error_in_the_conductance_percent": 0.9}, "LAK": {"specific_resistance_fOhm_m2": 0.507, "conductance_per_fOhm_m2": 1.078, "perfect_crystal's_ballistic_conductance_per_fOhm_m2": 2.38, "percent_of_channels_reflected": 54.7, "program's_estimate_of_the_k_sum's_error_in_the_conductance_percent": 0.8}}, "clean_boundary's_specific_resistance_fOhm_m2": {"r²SCAN": 0.525, "PBEsol": 0.543, "LAK": 0.502}, "added_resistance_fOhm_m2": {"r²SCAN": 0.002, "PBEsol": -0.002, "LAK": 0.005}, "added_as_percent_of_the_clean": {"r²SCAN": 0, "PBEsol": 0, "LAK": 1}, "agreement": "The change is within our margin of 3% in every method.", "in_r²SCAN": {"guest's_neighbours_within_1.25_times_its_shortest_bonds_A": {"Rh": [1.95, 1.98, 1.99, 1.99, 1.99]}, "widening_over_the_clean_boundary_A": 0.07, "grains'_slide_from_the_start_A": 0.11, "largest_change_in_a_distance_under_3.5_A_from_the_start_A": 0.09, "guest's_Bader_charge_e": -0.52}, "notes_on_the_results": {"doubts": ["In r²SCAN and PBEsol and LAK this cell or the clean one lacks the second, refined self-consistent run, so their difference is less sure.", "In the transmission's longer slab r²SCAN leaves a force of 0.11 eV/Å on a relaxed atom."]}}, {"guests_per_nm2": 4.38, "guests'_spacing_along_their_rows_and_between_those_A": [3.8, 6.0], "doubts": ["Some of these results are doubtful; see the notes after them."], "results": {"r²SCAN": {"specific_resistance_fOhm_m2": 0.616, "conductance_per_fOhm_m2": 0.9627, "perfect_crystal's_ballistic_conductance_per_fOhm_m2": 2.36, "percent_of_channels_reflected": 59.3, "program's_estimate_of_the_k_sum's_error_in_the_conductance_percent": 0.9}, "PBEsol": {"specific_resistance_fOhm_m2": 0.619, "conductance_per_fOhm_m2": 0.9572, "perfect_crystal's_ballistic_conductance_per_fOhm_m2": 2.35, "percent_of_channels_reflected": 59.2, "program's_estimate_of_the_k_sum's_error_in_the_conductance_percent": 0.8}, "LAK": {"specific_resistance_fOhm_m2": 0.604, "conductance_per_fOhm_m2": 0.9768, "perfect_crystal's_ballistic_conductance_per_fOhm_m2": 2.38, "percent_of_channels_reflected": 59.0, "program's_estimate_of_the_k_sum's_error_in_the_conductance_percent": 0.9}}, "clean_boundary's_specific_resistance_fOhm_m2": {"r²SCAN": 0.525, "PBEsol": 0.543, "LAK": 0.502}, "added_resistance_fOhm_m2": {"r²SCAN": 0.091, "PBEsol": 0.075, "LAK": 0.102}, "added_as_percent_of_the_clean": {"r²SCAN": 17, "PBEsol": 14, "LAK": 20}, "agreement": "All 3 methods with a value have it raise the resistance, by 14% to 20%.", "in_r²SCAN": {"guest's_neighbours_within_1.25_times_its_shortest_bonds_A": {"Rh": [1.88, 1.96, 1.96, 2.04, 2.05]}, "widening_over_the_clean_boundary_A": 0.2, "grains'_slide_from_the_start_A": 0.48, "largest_change_in_a_distance_under_3.5_A_from_the_start_A": 0.53, "guest's_Bader_charge_e": -0.55}, "notes_on_the_results": {"doubts": ["From its start at the searched site the grains slid by 0.5 Å, and neighbours' distances changed by up to 0.5 Å. So the boundary has changed its form, and the added resistance includes that.", "In r²SCAN and PBEsol and LAK this cell or the clean one lacks the second, refined self-consistent run, so their difference is less sure.", "In the transmission's longer slab r²SCAN leaves a force of 0.12 eV/Å on a relaxed atom."]}}], "the_boundary": {"about": "In r²SCAN, for the clean boundary in the periodic bicrystal. A bond joins atoms within 3.24 Å. An atom is disturbed if its neighbours lie, as a root mean square, over a tenth of the shortest bond from their places in either grain.", "lattice_constants_A": [3.801, 3.801, 3.801], "energy_J_m2": 1.458, "excess_volume_A3_per_A2": 0.35, "repeat's_area_A2": 22.8, "the_boundary's_plane_is": "a glide plane", "disturbed_atoms_per_nm2": 35.0, "net_bonds_missing_per_nm2": 26.3, "shortest_distances_A": {"bicrystal": {"Rh–Rh": 2.45}, "bulk": {"Rh–Rh": 2.69}}}, "structure_at_4.38_guests_per_nm2": {"guest's_place_among_the_atoms_between_counted_from_0": 15, "repeat_in_the_plane_A": [[3.8006, 0.0, 0.0], [0.0, 6.0093, 0.0]], "lower_crystal": {"fills_the_heights_below_A": 2.573, "vectors_A": [[-3.8006, 0.0, 0.0], [0.0, -6.0093, 0.0], [1.9003, -1.8028, 0.6009]], "atoms_A": [["Rh", -0.002, 4.517, 5.878]]}, "atoms_between_A": [["Rh", 1.899, 1.508, 2.879], ["Rh", -0.002, 5.714, 3.477], ["Rh", 1.899, 3.915, 4.076], ["Rh", -0.002, 2.107, 4.671], ["Rh", 1.899, 0.312, 5.284], ["Rh", -0.002, 4.509, 5.87], ["Rh", 1.899, 2.714, 6.483], ["Rh", -0.002, 0.918, 7.079], ["Rh", 1.899, 5.12, 7.676], ["Rh", -0.002, 3.289, 8.282], ["Rh", 1.899, 1.516, 8.866], ["Rh", -0.002, 5.714, 9.469], ["Rh", 1.899, 3.876, 9.99], ["Rh", -0.002, 2.514, 11.154], ["Rh", 1.898, 0.161, 11.277], ["C", -0.002, 0.642, 11.293], ["Rh", 1.899, 3.759, 12.52], ["Rh", -0.002, 5.62, 13.059], ["Rh", 1.899, 1.412, 13.69], ["Rh", -0.002, 3.182, 14.237], ["Rh", 1.899, 5.004, 14.84], ["Rh", -0.002, 0.81, 15.456], ["Rh", 1.899, 2.61, 16.053], ["Rh", -0.002, 4.399, 16.654], ["Rh", 1.899, 0.198, 17.24], ["Rh", -0.002, 1.991, 17.859], ["Rh", 1.899, 3.799, 18.454], ["Rh", -0.002, 5.595, 19.05], ["Rh", 1.899, 1.393, 19.656], ["Rh", -0.002, 3.195, 20.255], ["Rh", 1.899, 4.998, 20.852]], "upper_crystal": {"fills_the_heights_above_A": 21.157, "vectors_A": [[3.8006, 0.0, 0.0], [0.0, 6.0093, 0.0], [-1.9003, 1.8028, 0.6009]], "atoms_A": [["Rh", -0.002, 1.995, 17.852]]}}, "run_times": ["r²SCAN relaxation between two leads, in our DFT code (54 atoms): 8 s on one H200.", "r²SCAN relaxation of a bicrystal and its third vector, in our DFT code, 2 runs (152 to 153 atoms): 262 to 703 s each on 32 vCPUs (Intel Xeon).", "r²SCAN relaxation between two leads, in our DFT code (217 atoms): 331 s on 32 vCPUs (AMD EPYC).", "r²SCAN transmission in our DFT code, 3 runs (80 to 321 atoms): 40 to 268 s each on one H100.", "PBEsol transmission in our DFT code, 3 runs (80 to 321 atoms): 37 to 256 s each on one H100.", "LAK transmission in our DFT code, 3 runs (80 to 321 atoms): 40 to 230 s each on one H100.", "r²SCAN relaxation of a bicrystal and its third vector, in our DFT code, 2 runs (38 to 39 atoms): 18 to 67 s each on 16 vCPUs (AMD EPYC).", "r²SCAN relaxation between two leads, in our DFT code (55 atoms): 12 s on one H100."]}